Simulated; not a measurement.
{"material": "amorphous SiO₂/largely crystalline HfO₂ with an oxide layer of 50% Ho and 50% Lu", "family": "dipole layers between amorphous silica and largely crystalline hafnia", "design": {"dopant": "Lu", "codopant": "Ho", "share": 50}, "added_cations_1e14_per_cm2": {"Ho": 3.63, "Lu": 3.63}, "method": "Learned potentials made this structure. NEP89 quenched the two films, and PET-MAD relaxed them, and then, with every mass set to 25 u, melted the middle of the stack at 5000 K, held it at 3200 K for 4.5 ps, cooled it to 1400 K in 9 ps and then to 100 K, and relaxed it. r²SCAN in our DFT code at 500 eV (PAW, Γ point, dipole correction) then relaxed it for up to 12 steps, towards 0.12 eV/Å. Atoms tagged 0 stayed where the potentials put them, and those tagged 2 moved as one body. The undoped stacks' and crystalline oxides' values were calculated beforehand in our DFT code, with the same PAW files. A threshold shift is the vacuum step of a blank, which is the same stack with a layer of HfO₂, less this stack's. The learned potential is poor for open 4f shells, so it melted Y in place of Ho, and only the DFT relaxation tells the two apart. There Ho is trivalent, with its 4f electrons held in the core, so their levels are left out of the gap.", "check_against_measurements": "This method missed its check: for six elements, differences between mean shifts were 0.32 V off, where 0.25 was allowed and predicting no change gives 0.44. That supports a large change's direction, and not its size. The other quantities are unchecked. No measured shift was compared for Ho. No measured shift was compared for Lu.", "limits": "There is no silicon channel, gate metal or fixed charge, and the layer was put at the interface by hand. The potentials have no explicit long-range electrostatics. PET-MAD's energies favour large dipoles more than r²SCAN's do, so it probably exaggerates differences between layers. The slab's free faces can set its gap. The melt's height is fixed by an assumed volume for each oxide, which the added thickness mostly repeats.", "note": "This is one small glass. Its step scatters from glass to glass by 0.6 to 1.2 V, depending on the layer, so only the mean of many is a prediction. A state's shares are as our DFT code divides it among the atoms, and another division would give other shares.", "caution": "Some of these results are doubtful; see the notes after them.", "zero_of_the_shifts": "The blank only adds HfO₂ to HfO₂, which should shift nothing, yet its vacuum step lies 0.26 ± 0.05 V from that of the stack with no layer, for an unknown cause. So the zero of these shifts is unsure by about that much, and those from the blank were mostly more negative than the measured ones. This layer's mean shift is negative from the blank and positive from the stack with no layer, so the calculation doesn't show which way it moves a threshold.", "threshold_shift_of_all_cells_V": {"mean": -0.219, "standard_error": 0.072, "cells": 128, "mean_from_the_stack_with_no_layer": 0.046}, "r2SCAN": {"vacuum_step_hafnia_less_silica_eV": -1.485, "slab_gap_eV": 4.112, "highest_filled_state_shares": {"Si": 0.0, "O": 0.96, "Hf": 0.04, "Lu": 0.0, "Ho": 0.0}, "lowest_empty_state_shares": {"Si": 0.01, "O": 0.55, "Hf": 0.35, "Lu": 0.05, "Ho": 0.04}, "threshold_shift_V": -0.31, "largest_force_left_eV_per_angstrom": 0.097, "dopants": {"Ho": {"effective_coordination_number": 5.23, "oxygen_bond_angstrom": 2.246, "share_of_its_oxygens_on_Si": 0.48, "share_of_its_oxygens_on_Hf": 0.57}, "Lu": {"effective_coordination_number": 5.19, "oxygen_bond_angstrom": 2.216, "share_of_its_oxygens_on_Si": 0.25, "share_of_its_oxygens_on_Hf": 0.75}}, "Si_O_Si_bridges": 43, "oxygens_on_one_Si": 10, "O_O_bonds": 0}, "structure_from_the_learned_potentials": {"cell_angstrom": [10.5, 10.5, 29.0], "elements": "Si O O Si O O Si O O O O O O O O O O O Si Si O Si O O O O Si Si O O Si O O Si Si O Si O Si Si O O O O Si Si O O O O O O O Si Si O O O Si Si Si O O Si O O O Si O O O Si O O O O Hf O O O O Hf O O O O Hf O O O O O O Hf O Hf O O Hf O O O O Hf Hf Hf Hf Hf O Hf Hf Hf Hf O Hf Hf Hf O Hf O O O O Hf O Hf O O O O O O O O O O Hf O O Hf O Hf O O O Lu O O O O Ho Lu O Ho O O Lu O Lu O O Ho O Ho", "tags": "00100110100011011001000010011011101100100111100001101101110010010111010111121121111211222212122221221222112121112122112211122111221212221122211211111111111111111111", "positions_angstrom": [[9.808, 4.388, 6.108], [6.827, 3.411, 7.902], [6.08, 4.09, 13.236], [0.954, 9.727, 6.556], [6.502, 7.398, 5.56], [4.956, 7.09, 9.981], [2.983, 4.497, 9.288], [2.878, 5.903, 8.464], [8.505, 7.462, 9.917], [0.759, 0.532, 5.57], [5.803, 4.938, 6.112], [9.678, 7.114, 7.564], [9.109, 6.157, 14.374], [3.126, 1.642, 11.888], [9.866, 4.404, 7.723], [2.919, 8.332, 9.177], [8.646, 1.539, 11.882], [4.779, 7.23, 7.397], [6.358, 0.833, 6.544], [8.825, 0.063, 11.225], [8.28, 4.0, 5.714], [10.03, 7.358, 6.001], [0.396, 3.266, 5.616], [7.738, 0.859, 7.443], [6.341, 4.254, 10.459], [0.888, 8.255, 5.875], [6.811, 3.658, 6.306], [9.977, 7.028, 10.506], [2.203, 9.756, 11.232], [4.859, 0.7, 7.26], [0.024, 4.187, 9.17], [2.194, 7.163, 11.608], [7.216, 10.076, 11.113], [3.263, 0.778, 7.694], [5.836, 3.289, 9.224], [3.173, 4.793, 10.876], [3.914, 7.117, 8.74], [10.159, 9.804, 7.578], [6.032, 0.753, 11.189], [6.037, 6.415, 6.755], [4.265, 3.652, 8.721], [9.839, 6.971, 12.116], [5.983, 1.799, 9.925], [1.578, 3.744, 9.059], [8.505, 6.789, 13.033], [0.844, 1.93, 6.421], [7.196, 6.24, 7.914], [6.655, 10.052, 5.563], [10.175, 5.834, 5.434], [0.35, 2.847, 12.558], [6.01, 1.341, 12.66], [2.39, 1.992, 6.984], [10.444, 5.597, 9.98], [3.241, 0.462, 10.85], [7.415, 8.677, 5.957], [7.741, 8.215, 13.194], [9.73, 3.131, 10.094], [3.133, 0.902, 9.298], [9.21, 0.554, 8.09], [8.287, 7.394, 8.332], [9.534, 2.885, 11.694], [6.299, 2.237, 5.699], [8.869, 8.301, 5.313], [1.989, 8.342, 10.483], [10.222, 1.77, 7.62], [7.256, 6.133, 12.118], [4.745, 10.218, 11.0], [3.029, 5.838, 12.108], [7.6, 8.695, 7.599], [9.186, 0.305, 9.669], [2.43, 9.941, 7.224], [6.95, 4.518, 11.934], [5.929, 0.32, 19.763], [6.433, 6.719, 15.151], [4.71, 1.473, 17.708], [6.099, 9.15, 23.676], [4.023, 10.368, 14.782], [2.436, 5.369, 20.06], [2.601, 9.152, 23.678], [5.909, 3.846, 15.89], [0.06, 0.952, 17.481], [6.96, 8.685, 15.03], [6.118, 0.15, 15.584], [4.346, 6.747, 21.674], [0.816, 8.95, 17.974], [9.603, 5.308, 19.978], [4.344, 2.749, 23.25], [9.597, 6.711, 23.635], [0.848, 9.471, 21.865], [2.598, 3.898, 23.687], [7.504, 5.621, 17.869], [6.095, 1.456, 23.621], [9.103, 9.301, 15.306], [2.598, 0.086, 22.144], [0.84, 1.501, 21.665], [6.1, 0.087, 22.148], [4.344, 1.496, 21.664], [1.736, 6.182, 17.573], [9.599, 0.091, 22.151], [9.599, 9.154, 23.682], [4.148, 3.887, 18.596], [4.349, 9.469, 21.859], [7.848, 1.5, 21.668], [4.349, 8.003, 23.254], [0.766, 5.047, 18.901], [7.833, 1.427, 19.524], [0.845, 2.749, 23.255], [4.211, 3.228, 16.614], [6.092, 3.898, 23.677], [2.348, 8.093, 17.192], [5.813, 10.129, 17.623], [10.142, 2.789, 16.704], [7.85, 8.003, 23.255], [3.986, 7.505, 18.375], [6.096, 5.338, 22.154], [2.596, 5.338, 22.16], [4.23, 5.901, 19.402], [9.831, 9.759, 12.146], [0.848, 8.005, 23.26], [9.596, 1.458, 23.625], [1.643, 7.671, 15.3], [2.733, 0.804, 19.828], [8.786, 2.955, 18.654], [9.598, 5.341, 22.161], [7.851, 6.749, 21.672], [4.575, 2.052, 19.623], [8.546, 2.901, 15.526], [6.042, 5.513, 20.095], [7.848, 4.223, 21.868], [7.852, 9.472, 21.862], [6.423, 2.911, 19.767], [2.598, 6.71, 23.631], [9.59, 0.367, 19.977], [2.594, 1.456, 23.616], [0.847, 4.224, 21.873], [6.101, 6.707, 23.625], [0.867, 1.221, 19.368], [10.171, 4.811, 16.992], [4.343, 4.22, 21.862], [7.846, 2.752, 23.254], [9.595, 3.9, 23.687], [7.757, 4.619, 19.424], [1.196, 3.137, 15.499], [0.844, 6.752, 21.677], [0.462, 8.186, 10.024], [9.349, 9.616, 17.366], [3.421, 4.897, 15.895], [1.062, 3.085, 18.686], [7.031, 8.649, 17.092], [8.454, 3.992, 12.206], [5.777, 8.046, 11.728], [1.366, 5.428, 15.462], [2.079, 0.09, 14.231], [7.939, 5.117, 15.926], [5.178, 9.011, 13.821], [4.449, 6.459, 12.62], [4.902, 5.483, 14.45], [3.89, 9.524, 16.577], [2.085, 2.396, 13.562], [4.084, 1.951, 14.953], [2.461, 5.024, 13.408], [6.642, 2.182, 14.492], [7.669, 0.499, 17.799], [0.391, 9.15, 13.938]]}, "structure_after_r2SCAN": {"cell_angstrom": [10.5, 10.5, 29.0], "elements": "Si O O Si O O Si O O O O O O O O O O O Si Si O Si O O O O Si Si O O Si O O Si Si O Si O Si Si O O O O Si Si O O O O O O O Si Si O O O Si Si Si O O Si O O O Si O O O Si O O O O Hf O O O O Hf O O O O Hf O O O O O O Hf O Hf O O Hf O O O O Hf Hf Hf Hf Hf O Hf Hf Hf Hf O Hf Hf Hf O Hf O O O O Hf O Hf O O O O O O O O O O Hf O O Hf O Hf O O O Lu O O O O Ho Lu O Ho O O Lu O Lu O O Ho O Ho", "tags": "00100110100011011001000010011011101100100111100001101101110010010111010111121121111211222212122221221222112121112122112211122111221212221122211211111111111111111111", "positions_angstrom": [[9.808, 4.388, 6.108], [6.827, 3.411, 7.902], [5.964, 4.296, 13.189], [0.954, 9.727, 6.556], [6.502, 7.398, 5.56], [4.937, 7.12, 9.974], [2.975, 4.49, 9.264], [2.878, 5.903, 8.464], [8.462, 7.475, 9.91], [0.759, 0.532, 5.57], [5.803, 4.938, 6.112], [9.678, 7.114, 7.564], [8.965, 6.37, 14.321], [3.023, 1.626, 11.882], [9.866, 4.404, 7.723], [2.892, 8.335, 9.117], [8.464, 1.656, 11.796], [4.779, 7.23, 7.397], [6.358, 0.833, 6.544], [8.704, 0.167, 11.189], [8.28, 4.0, 5.714], [10.03, 7.358, 6.001], [0.396, 3.266, 5.616], [7.738, 0.859, 7.443], [6.266, 4.377, 10.409], [0.888, 8.255, 5.875], [6.811, 3.658, 6.306], [9.945, 7.085, 10.489], [2.167, 9.746, 11.18], [4.859, 0.7, 7.26], [0.012, 4.233, 9.176], [2.039, 7.12, 11.415], [7.118, 10.157, 11.089], [3.263, 0.778, 7.694], [5.829, 3.343, 9.216], [3.166, 4.759, 10.858], [3.914, 7.117, 8.74], [10.159, 9.804, 7.578], [5.952, 0.84, 11.201], [6.037, 6.415, 6.755], [4.265, 3.652, 8.721], [9.744, 7.09, 12.085], [5.954, 1.877, 9.941], [1.557, 3.755, 9.06], [8.383, 7.006, 12.968], [0.844, 1.93, 6.421], [7.196, 6.24, 7.914], [6.655, 10.052, 5.563], [10.175, 5.834, 5.434], [0.1, 2.958, 12.622], [5.854, 1.417, 12.674], [2.39, 1.992, 6.984], [10.435, 5.647, 9.981], [3.173, 0.47, 10.815], [7.415, 8.677, 5.957], [7.604, 8.42, 13.131], [9.695, 3.184, 10.083], [3.081, 0.949, 9.284], [9.21, 0.554, 8.09], [8.287, 7.394, 8.332], [9.355, 2.999, 11.659], [6.299, 2.237, 5.699], [8.869, 8.301, 5.313], [1.91, 8.368, 10.38], [10.222, 1.77, 7.62], [7.133, 6.316, 12.072], [4.685, 10.287, 10.959], [2.913, 5.885, 11.998], [7.6, 8.695, 7.599], [9.145, 0.341, 9.659], [2.43, 9.941, 7.224], [6.835, 4.702, 11.885], [5.36, 0.714, 19.473], [6.27, 6.982, 15.004], [4.111, 1.794, 17.397], [5.482, 9.582, 23.325], [3.754, 10.653, 14.435], [1.865, 5.77, 19.745], [1.984, 9.584, 23.327], [5.443, 4.087, 15.784], [-0.44, 1.297, 17.223], [6.661, 8.967, 14.898], [5.684, 0.395, 15.378], [3.728, 7.179, 21.323], [0.336, 9.354, 17.71], [9.037, 5.727, 19.654], [3.727, 3.181, 22.899], [8.98, 7.143, 23.284], [0.23, 9.903, 21.514], [1.98, 4.33, 23.337], [7.139, 6.049, 17.564], [5.478, 1.888, 23.27], [8.676, 9.692, 15.249], [1.981, 0.518, 21.794], [0.222, 1.933, 21.314], [5.482, 0.519, 21.797], [3.726, 1.928, 21.314], [1.32, 6.597, 17.358], [8.982, 0.523, 21.8], [8.982, 9.586, 23.332], [3.478, 4.197, 18.287], [3.731, 9.901, 21.508], [7.231, 1.932, 21.318], [3.732, 8.435, 22.904], [0.211, 5.438, 18.623], [7.241, 1.878, 19.174], [0.228, 3.181, 22.904], [3.554, 3.547, 16.313], [5.475, 4.33, 23.327], [1.901, 8.521, 16.972], [5.25, 10.424, 17.397], [9.938, 3.112, 16.43], [7.233, 8.435, 22.904], [3.512, 8.042, 18.186], [5.478, 5.77, 21.803], [1.979, 5.77, 21.81], [3.621, 6.283, 18.992], [9.724, 9.89, 12.103], [0.231, 8.437, 22.909], [8.978, 1.89, 23.275], [1.266, 8.033, 15.069], [2.142, 1.14, 19.531], [8.239, 3.392, 18.354], [8.98, 5.773, 21.81], [7.234, 7.181, 21.322], [3.988, 2.432, 19.28], [8.3, 3.169, 15.313], [5.41, 5.912, 19.711], [7.231, 4.655, 21.517], [7.234, 9.904, 21.512], [5.816, 3.326, 19.39], [1.981, 7.142, 23.28], [8.969, 0.719, 19.62], [1.976, 1.888, 23.265], [0.23, 4.656, 21.522], [5.484, 7.139, 23.275], [0.292, 1.586, 19.122], [9.843, 5.136, 16.679], [3.726, 4.652, 21.512], [7.228, 3.184, 22.904], [8.978, 4.332, 23.336], [7.178, 5.034, 19.116], [1.28, 3.433, 15.539], [0.226, 7.184, 21.326], [0.375, 8.269, 9.939], [8.775, 9.986, 17.323], [3.142, 5.46, 15.779], [0.483, 3.452, 18.458], [6.583, 8.994, 16.965], [8.333, 4.163, 12.112], [5.658, 8.164, 11.692], [1.064, 5.847, 15.23], [1.749, 0.456, 14.134], [7.669, 5.326, 15.728], [4.929, 9.166, 13.636], [4.274, 6.59, 12.532], [4.734, 5.745, 14.406], [3.465, 9.841, 16.242], [1.963, 2.671, 13.385], [3.825, 2.246, 14.666], [2.245, 5.108, 13.271], [6.278, 2.433, 14.508], [7.076, 0.929, 17.48], [0.053, 9.594, 14.014]]}, "notes_on_the_results": {"known_limit": "Where our DFT code holds a lanthanide's 4f shell in the core, it uses pslibrary's PAW files with an added f projector. That projector was set by agreement with VASP, so a repeat in VASP isn't wholly independent. "}, "run_times": ["melt and quench of 2 cells with the learned potential PET-MAD, 64 runs (164 atoms): 3,390 to 8,119 s each on 4 vCPUs (AMD EPYC).", "r²SCAN relaxation in our DFT code, 128 runs (164 atoms): 139 to 1,400 s each on 16 vCPUs (AMD EPYC, Intel Xeon).", "HSE06 single point in our DFT code, 4 runs (164 atoms): 642 to 1,086 s each on 16 vCPUs (AMD EPYC, Intel Xeon)."]}